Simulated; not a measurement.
{"formula": "Y5Mo2O12", "space_group": "C2/m", "property": "a calculation that gave no result", "of": {"calculation": "a core-hole calculation", "settings": {"element": "Y", "functional": "r2scan+u"}}, "method": {"name": "a core-hole calculation in r²SCAN+U, for the crystal as relaxed in r²SCAN+U (U = 2.7 eV on Mo)", "program": "dft"}, "notes": ["The remaining notes are on the crystal's structure and ground state.", "r²SCAN+U can choose the wrong magnetic order, or give one to a crystal that really has none."], "caution": "The crystal's structure or ground state is in some doubt; see the notes after the results.", "structure": {"cell": {"a": 12.273, "b": 5.713, "c": 7.51, "beta": 108.03}, "sites": [["Y", "2a", 0, 0, 0], ["Y", "4i", 0.3056, 0, 0.1397], ["Y", "4i", 0.3148, 0, 0.6776], ["Mo", "4h", 0, 0.2171, 0.5], ["O", "4i", 0.0004, 0, 0.2953], ["O", "4i", 0.4993, 0, 0.3188], ["O", "8j", 0.1549, 0.2521, 0.0752], ["O", "8j", 0.1632, 0.2552, 0.5823]], "relaxed_in": "r²SCAN+U (U = 2.7 eV on Mo)", "starting_structure": "a measured one from the Crystallography Open Database"}, "ground_state": {"method": "r²SCAN+U", "program": "dft", "energy_above_hull_meV_per_atom": 0, "magnetic_order": "ferromagnetic", "kind_of_order_is_decided_in_this_method": false}, "notes_on_the_results": {"notes": ["The DFT code gave no binding energy, since with the hole the supercell's moments or occupations changed by more than it allows for a hole.", "The remaining notes are on the crystal's structure and ground state.", "The magnetic order is undecided, since the lowest states are too close to rank with confidence.", "The gap depends on the order: in r²SCAN+U and on the same k-points, another state, with opposed spins and no net moment, has a gap that is 0.05 eV wider.", "Where a spin is spread over several atoms, as here, the gap in r²SCAN+U was mostly from a tenth to nearly all of HSE06's in our tests."]}, "run_times": {"this_calculation": ["r²SCAN+U single point (19 atoms, 36 k-points, spin-polarised): 15 s on 4 vCPUs (AMD EPYC).", "PBEsol+U DFPT permittivity and Born charges with their ground state (19 atoms, 135 k-points, 240-point k-mesh for the field's response in a reduced basis, spin-polarised): 5.2 min on 16 vCPUs (AMD EPYC).", "pydefect, image-charge correction: 2 s on 4 vCPUs (Intel Xeon).", "r²SCAN+U ΔSCF core-level binding energy from a ground state and a core-hole run (76 atoms, 9 k-points, spin-polarised): 72 s on 16 vCPUs (AMD EPYC).", "r²SCAN+U ΔSCF core-level binding energy from a ground state and a core-hole run, with its final state rejected (76 atoms, 9 k-points, spin-polarised): 1.7 min on 16 vCPUs (AMD EPYC).", "Together these used 2.2 vCPU-hours."]}}